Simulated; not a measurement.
{"formula": "Tl2UF6", "space_group": "Immm", "property": "Bader charges", "method": {"name": "r²SCAN+U (U = 1 eV on uranium), with Bader's analysis of the density", "program": "our DFT code", "known_error": "In our tests on over 100 crystals, our DFT code's and VASP's mean charges of an element differed by 0.01 e in the median, and by about 0.3 e at most, in perchlorates, where our DFT code's match a calculation with all the electrons."}, "notes": ["A Bader charge is not an oxidation state: in a salt it's usually smaller, and in an alloy it also counts how the atoms share the space.", "Our own script averages the atoms' charges, and gives any maximum of the density on a bond between two like atoms of a non-metal or metalloid to those atoms.", "The values leave out spin–orbit coupling.", "The remaining notes are on the crystal's structure and ground state.", "The ground state's moments on uranium are the spins alone, without the orbital moments that spin–orbit coupling brings. The real moments on uranium, and their order, may be quite different, or they may vanish.", "In our tests on UO₂, CeO₂ and CeF₃, the gap in r²SCAN+U was about 1 to 3 eV too narrow (against the measured gaps in Chen and Kaltsoyannis, J. Phys. Chem. C 126, 11426, 2022; Lukens et al., Chemical Science, 2023; and Itoh et al., Journal of Luminescence, 2009).", "With spin–orbit coupling a gap in r²SCAN+U is usually too narrow, so it needn't be nearer the real one than the gap without.", "r²SCAN+U can choose the wrong magnetic order, or give one to a crystal that really has none."], "caution": "The crystal's structure or ground state is in some doubt; see the notes after the results.", "structure": {"cell": {"a": 4.147, "b": 6.436, "c": 12.829}, "sites": [["Tl", "4i", 0, 0, 0.3336], ["U", "2a", 0, 0, 0], ["F", "4h", 0, 0.309, 0.5], ["F", "8l", 0, 0.2164, 0.1341]], "relaxed_in": "r²SCAN+U (U = 1 eV on uranium)", "starting_structure": "a calculated one, made by putting other elements into a structure from the Materials Project or the Crystallography Open Database and relaxing it with the learned potential PET-OMat"}, "values": {"mean_charges_e": {"Tl": 0.9, "U": 2.88, "F": -0.78}, "mean_basin_volumes_Å3": {"Tl": 29.8, "U": 16.4, "F": 15.2}}, "ground_state": {"method": "r²SCAN+U", "program": "our DFT code", "energy_above_hull_meV_per_atom": 6, "magnetic_order": "ferromagnetic", "kind_of_order_is_decided_in_this_method": false}, "notes_on_the_results": {"notes": ["The basins leave out 2% of the cell, where the density is under 0.001 electrons per bohr³.", "The remaining notes are on the crystal's structure and ground state.", "The magnetic order is undecided, since the lowest states are too close to rank with confidence."]}, "run_times": {"this_property": ["Our DFT code, r²SCAN+U single point with Bader charges (9 atoms, 240 k-points, spin-polarised): 40 s on 4 vCPUs (AMD EPYC)."]}}